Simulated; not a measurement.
{"formula": "Ti3CrIr2", "space_group": "P4/mmm", "property": "plasma frequency and Fermi velocity", "method": {"name": "r²SCAN", "program": "The DFT code and BoltzTraP2 26.3.1", "known_error": "In our tests on 28 metals, its plasma frequencies missed the measured ones by 13% in the median and were mostly too high, most of all in the magnets Fe and FeSn, at 1.7 and 2.6 times the measured."}, "notes": ["BoltzTraP2 interpolated the bands from 10106 irreducible k-points. The sums over the Fermi surface are at 300 K, without spin–orbit coupling. The plasma frequency is Drude's, unscreened. All electrons are taken to have one mean free path λ, which isn't calculated. Correlations that make electrons heavier are left out.", "These are the figures of the magnetic order that is given, and can change much with that order.", "The remaining notes are on the crystal's structure and ground state.", "r²SCAN puts the magnetic metals Cr, Fe and Co too low in energy beside many of their compounds, so one that has been made can seem unstable, most of all where that element is among its competing phases.", "r²SCAN can give a metal moments that are too large, or that the real one lacks, and can choose the wrong order."], "values": {"plasma_frequency_eV": 3.37, "rms_fermi_velocity_1e5_m_per_s": 3.41, "resistivity_times_mean_free_path_1e-16_ohm_m2": 15.8, "lowest_plasma_frequency_eV": 2.39, "highest_plasma_frequency_eV": 3.77, "resistivity_times_mean_free_path_along_best_axis_1e-16_ohm_m2": 12.4, "resistivity_times_mean_free_path_along_worst_axis_1e-16_ohm_m2": 33.7, "spin_polarisation_of_current_percent": -26}, "structure": {"cell": {"a": 3.063, "c": 9.252}, "sites": [["Ti", "1a", 0, 0, 0], ["Ti", "2g", 0, 0, 0.3444], ["Cr", "1d", 0.5, 0.5, 0.5], ["Ir", "2h", 0.5, 0.5, 0.1661]], "relaxed_in": "r²SCAN", "starting_structure": "a guess, made by putting other elements into a known structure and scaling its cell"}, "ground_state": {"method": "r²SCAN", "program": "dft", "energy_above_hull_meV_per_atom": 60, "magnetic_order": "ferromagnetic"}, "notes_on_the_results": {"notes": ["The plasma frequency is 3.77 eV in the ab plane and 2.39 along c, with a root mean square of 3.37.", "The resistivity times λ is 12.4 × 10⁻¹⁶ Ω m² in the ab plane and 33.7 along c, with a harmonic mean of 15.8.", "The mean plasma frequency is 2.05 eV for the majority spin and 2.68 eV for the minority spin, which add in squares. In these sums the two spins have 0.16 and 0.38 states per eV and atom, with root-mean-square velocities of 3.81 and 3.22 × 10⁵ m/s. With one relaxation time, the current's spin polarisation is 26%, in favour of the minority spin.", "The remaining notes are on the crystal's structure and ground state.", "The crystal lies 60 meV per atom above another structure of this formula, one built by analogy with a form of Ti₃CrCo₂, in space group Cmmm."]}, "run_times": {"this_property": ["r²SCAN single point with band energies (6 atoms, 1,024 k-points, bands at 98 k-points, spin-polarised): 43 s on 4 vCPUs (Intel Xeon).", "r²SCAN single point with band energies, 26 runs (6 atoms, 1,024 k-points, spin-polarised): from 10 s (bands at 216 k-points) to 44 s (bands at 842 k-points) on 16 vCPUs, summing to 9.5 min.", "BoltzTraP2, band interpolation and Boltzmann transport, 4 runs (6 atoms): from 7 s (14 bands, 98 irreducible k-points) to 20 s (17 bands, 1,397 irreducible k-points) on 4 vCPUs (AMD EPYC), summing to 45 s.", "BoltzTraP2, band interpolation and Boltzmann transport, 2 runs (6 atoms, 17 bands): 70 s (3,728 irreducible k-points) and 9.1 min (10,106 irreducible k-points) on 32 vCPUs (AMD EPYC).", "Together these used 8.1 vCPU-hours."]}}